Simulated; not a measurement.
{"reaction": "AsH2(OiPr) → AsH2(OH) + propene", "what": "Loss of an alkene from OiPr in isopropoxyarsine, in the gas", "ligands": {"OiPr": "isopropoxo", "OH": "hydroxo"}, "about": "Each species is calculated as one uncharged molecule in vacuum, in its lowest form found, whatever its form in a real solid, liquid or vapour. Molecules are chosen to fill series, and some have never been made.", "series": ["Loss of an alkene from OiPr in MH2(OiPr), in the gas", "Loss of an alkene from X in AsH2X, in the gas"], "method": {"program": "The DFT code, in Gaussian basis sets, with all electrons and scalar relativity (X2C).", "structures": "Shapes, conformers and spins were searched with the learned potential OrbMol-v2. The lowest few of each spin were then relaxed in PBE0-D3(BJ), which also gave the harmonic vibrations. That used x2c-TZVPPall on C and H, and the energies' basis on other atoms.", "energies": "Single points on those structures, each with a search for lower electronic states, in x2c-TZVPPall (quadruple zeta from K on) with added diffuse functions, and with no counterpoise correction. Open shells are unrestricted, and so is a singlet where that lowers it. Each species has the spin that is lowest in ωB97M-V, which is the main method. ωB97M(2) is a double hybrid.", "CCSD(T)": "On restricted Hartree–Fock orbitals, in x2c-TZVPPall, plus MP2's change on going to x2c-QZVPPall with added diffuse functions. Hf to Hg instead have cc-pwCVTZ-PP and cc-pwCVQZ-PP, with core potentials. The valence is correlated, with any shells just under it, and the rest is frozen. It isn't extrapolated to a complete basis.", "thermal_terms": "An ideal gas at 1 bar, of rigid rotors with PBE0-D3(BJ)'s unscaled harmonic vibrations. The entropy of modes under about 100 cm⁻¹ is damped by Grimme's formula. Only one conformer counts, so entropies and free energies of floppy molecules are rough. All the methods share these terms, and the spin–orbit shift.", "charges_and_bond_orders": "Intrinsic charges and spin populations come from the DFT code's own form of intrinsic atomic orbitals, and bond orders are Wiberg–Mayer indices in similar orbitals.", "spin_orbit_coupling": "Only degenerate radicals' first-order lowering is counted, from their PBE0 orbitals, or for a free atom from the DFT code's built-in PBE atom."}, "check_against_measurements": "This kind of step is unchecked, as the check had no such case. On 16 measured enthalpies of reductive elimination (of H2, CH4, SiH4 or a halogen, mostly from groups 13 and 14), ωB97M-V is off by a mean of 11 kJ/mol (3.7%), and passes the marks that were set beforehand.", "check_of_the_search": "Of 139 random reactions that were searched again, with 2.5 times the effort and other random starts, 0 of 263 species and 2 of 32 saddles came out over 4 kJ/mol lower. The largest fall in a barrier was 41 kJ/mol (13%). The reaction enthalpies moved by a mean of 0.1 kJ/mol (0.04%). That leaves out 1 whose repeat hadn't ended.", "products_less_reactants": {"enthalpy_at_298_K_kJ_per_mol": {"ωB97M-V": 68.6, "PBE0-D3(BJ)": 77.1, "r²SCAN-D4": 73.0, "ωB97M(2)": 72.2, "CCSD(T)": 67.7}, "agreement": "The 5 values agree on its sign. They span 9 kJ/mol, or 14% of ωB97M-V's.", "its_parts_kJ_per_mol": {"ωB97M-V electronic energy": 78.5, "spin–orbit shift": 0.0, "PBE0-D3(BJ) zero-point energy": -13.1, "heating to 298 K": 3.2}, "PBE0-D3(BJ)_entropy_at_298_K_J_per_mol_K": 168, "ωB97M-V_Gibbs_energy_at_1_bar_kJ_per_mol": {"298 K": 18, "500 K": -17, "700 K": -51}, "D3(BJ)_dispersion's_part_of_PBE0's_value_kJ_per_mol": 10.2}, "barrier": {"path": "One step, in the reactant's spin, in which a hydrogen moves from the alkyl group's second carbon to the ligand's donor atom, whose bond to that group breaks. No other mechanism was searched, and one may be faster.", "search": "It's the lowest found in 24 tries with the learned potential OrbMol-v2, refined in PBE0-D3(BJ). Only the potential's own saddle, which lies close by, was followed downhill to both sides.", "check_against_measurements": "This kind of step is unchecked, as the check had no such case. A check on 9 measured activation energies (of β-hydride elimination from alkyls of B, Al and Ga, and of the decay of SiH4, Si2H6 and GeH4) missed its marks, as only 5 gave a saddle in PBE0. With ωB97M-V added for such saddles, 9 of the same cases give one, and ωB97M-V is off by a mean of 10 kJ/mol (6.3%), and most on Si2H6, whose saddle lies under its products. Its changes between like molecules are 83% off, and too few are clear for a verdict.", "from_the_separate_reactants_to_the_saddle_without_tunnelling": {"enthalpy_at_298_K_kJ_per_mol": {"ωB97M-V": 250.5, "PBE0-D3(BJ)": 240.0, "r²SCAN-D4": 222.3, "ωB97M(2)": 251.1, "CCSD(T)": 253.5}, "agreement": "The 5 values agree on its sign. They span 31 kJ/mol, or 12% of ωB97M-V's.", "its_parts_kJ_per_mol": {"ωB97M-V electronic energy": 271.6, "spin–orbit shift": 0.0, "PBE0-D3(BJ) zero-point energy": -22.3, "heating to 298 K": 1.2}, "PBE0-D3(BJ)_entropy_at_298_K_J_per_mol_K": 10, "ωB97M-V_Gibbs_energy_at_1_bar_kJ_per_mol": {"298 K": 247, "500 K": 246, "700 K": 244}, "D3(BJ)_dispersion's_part_of_PBE0's_value_kJ_per_mol": 0.3}, "saddle_in_PBE0-D3(BJ)": {"imaginary_wavenumber_cm⁻¹": 1664, "breaking": [{"bond": "C–H", "length_Å": 1.337, "order": 0.43}, {"bond": "O–C", "length_Å": 2.005, "order": 0.39}], "forming": [{"bond": "O–H", "length_Å": 1.296, "order": 0.36}], "moving_hydrogen's_intrinsic_charge_e": 0.34, "centre's_intrinsic_charge_e": 0.47, "atoms_Å": "As 0.000 0.000 0.000; H 1.522 0.101 0.190; H -0.204 1.327 0.738; C 2.293 1.559 -2.603; C 0.893 1.655 -3.071; C 0.341 0.780 -4.021; O -0.090 0.623 -1.660; H 2.911 2.206 -3.235; H 2.403 1.895 -1.572; H 2.670 0.540 -2.695; H 0.361 2.568 -2.831; H 1.005 0.068 -4.500; H -0.507 1.117 -4.604; H -0.132 0.235 -2.896"}}, "rates": {"method": "Transition-state theory for this one path, with no tunnelling or recrossing. It's capped where the step or its reverse would outrun the collisions of hard spheres 5 Å across. It's the forward rate alone, in the high-pressure limit, so a small molecule at a reactor's pressure can be far slower, and a surface far faster. The rates aren't checked against measurements, and an error of 10 kJ/mol changes one 8-fold at 300 °C. The methods share their entropies, whose error can be tenfold too, and isn't in the spread.", "200 °C": {"log10_of_the_rate_per_s": {"ωB97M-V": -14.2, "PBE0-D3(BJ)": -13.0, "r²SCAN-D4": -11.0, "ωB97M(2)": -14.2, "CCSD(T)": -14.5}, "spread_across_methods_in_powers_of_ten": 3.4, "in_ωB97M-V": {"set_by": "the saddle", "ΔH_kJ_per_mol": 251, "log10_of_the_prefactor_of_exp(−ΔH/RT)_per_s": 13.6}}, "300 °C": {"log10_of_the_rate_per_s": {"ωB97M-V": -9.3, "PBE0-D3(BJ)": -8.3, "r²SCAN-D4": -6.7, "ωB97M(2)": -9.3, "CCSD(T)": -9.5}, "spread_across_methods_in_powers_of_ten": 2.8, "in_ωB97M-V": {"set_by": "the saddle", "ΔH_kJ_per_mol": 252, "log10_of_the_prefactor_of_exp(−ΔH/RT)_per_s": 13.7}}, "400 °C": {"log10_of_the_rate_per_s": {"ωB97M-V": -5.8, "PBE0-D3(BJ)": -5.0, "r²SCAN-D4": -3.6, "ωB97M(2)": -5.8, "CCSD(T)": -6.0}, "spread_across_methods_in_powers_of_ten": 2.4, "in_ωB97M-V": {"set_by": "the saddle", "ΔH_kJ_per_mol": 252, "log10_of_the_prefactor_of_exp(−ΔH/RT)_per_s": 13.8}}}, "species": [{"species": "AsH2(OiPr)", "name": "isopropoxyarsine", "formula": "C3H9AsO", "spin": "singlet", "starts_relaxed": {"by the learned potential": 32, "by DFT, until clearly higher": 2}, "in_PBE0-D3(BJ)": {"bonds_to_the_centre": [{"ligand": "H", "count": 2, "distances_Å": {"As–H": 1.534}, "bond_order": 0.95, "relaxed_force_constant_N_per_m": 261, "ligand's_intrinsic_charge_e": -0.06}, {"ligand": "OiPr", "count": 1, "distances_Å": {"As–O": 1.781}, "bond_order": 0.85, "relaxed_force_constant_N_per_m": 357, "ligand's_intrinsic_charge_e": -0.39}], "angles_degrees": {"H–As–H": [90], "H–As–O": [97, 99]}, "centre's_charge_e": {"intrinsic": 0.51, "Bader": 1.18}, "dipole_moment_D": 1.34, "highest_filled_level_eV": -7.74, "orbital_gap_eV": 7.24, "zero_point_energy_kJ_per_mol": 298.9, "entropy_at_298_K_J_per_mol_K": 359, "strongest_harmonic_infrared_bands_[cm⁻¹,km/mol]": [[991, 90], [1150, 92], [2114, 125], [2123, 145], [3132, 59]], "atoms_Å": "As 0.000 0.000 0.000; H 1.213 0.901 0.265; H -0.918 1.230 0.002; C 1.883 1.254 -2.672; C 0.397 0.969 -2.589; C -0.205 0.674 -3.945; O 0.148 -0.169 -1.766; H 2.071 2.136 -3.286; H 2.308 1.436 -1.683; H 2.400 0.403 -3.119; H -0.114 1.839 -2.151; H 0.271 -0.205 -4.383; H -0.061 1.518 -4.622; H -1.274 0.477 -3.856"}}, {"species": "AsH2(OH)", "name": "hydroxyarsine", "formula": "H3AsO", "spin": "singlet", "starts_relaxed": {"by the learned potential": 24, "by DFT, until clearly higher": 4}, "in_PBE0-D3(BJ)": {"bonds_to_the_centre": [{"ligand": "H", "count": 2, "distances_Å": {"As–H": 1.532}, "bond_order": 0.96, "relaxed_force_constant_N_per_m": 265, "ligand's_intrinsic_charge_e": -0.05}, {"ligand": "OH", "count": 1, "distances_Å": {"As–O": 1.796}, "bond_order": 0.85, "relaxed_force_constant_N_per_m": 347, "ligand's_intrinsic_charge_e": -0.41}], "angles_degrees": {"H–As–H": [90], "H–As–O": [99]}, "centre's_charge_e": {"intrinsic": 0.51, "Bader": 1.19}, "dipole_moment_D": 1.63, "highest_filled_level_eV": -7.93, "orbital_gap_eV": 7.05, "zero_point_energy_kJ_per_mol": 76.5, "entropy_at_298_K_J_per_mol_K": 263, "strongest_harmonic_infrared_bands_[cm⁻¹,km/mol]": [[318, 90], [661, 109], [2129, 145], [2137, 164], [3897, 69]], "atoms_Å": "As 0.000 0.000 0.000; H 1.164 -0.308 0.947; H 0.456 1.458 -0.107; O 0.722 -0.620 -1.522; H 1.626 -0.321 -1.636"}}, {"species": "propene", "name": "propene", "formula": "C3H6", "smiles": "C=CC", "spin": "singlet"}], "run_times": ["search over shapes, conformers and spins, with the learned potential OrbMol-v2, 3 runs (5 to 14 atoms): 18 to 72 s each on 4 vCPUs (AMD EPYC).", "PBE0-D3(BJ) relaxations and vibrations, in the DFT code, 3 runs (5 to 14 atoms): 12 to 145 s each on 4 vCPUs (AMD EPYC).", "single points in four functionals, with PBE0's charges and bond orders, in the DFT code, 4 runs (5 to 14 atoms): 27 to 110 s each on 4 vCPUs (AMD EPYC).", "CCSD(T) in a triple-zeta basis, and MP2 in a quadruple-zeta one, in the DFT code, 2 runs (14 atoms): 59 to 84 s each on 16 vCPUs (AMD EPYC).", "CCSD(T) in a triple-zeta basis, and MP2 in a quadruple-zeta one, in the DFT code (5 atoms): 6 s on 4 vCPUs (AMD EPYC).", "CCSD(T) in a triple-zeta basis, and MP2 in a quadruple-zeta one, in the DFT code (9 atoms): 7 s on 8 vCPUs (AMD EPYC).", "search for the saddle point, with the learned potential OrbMol-v2 (14 atoms): 166 s on 4 vCPUs (AMD EPYC).", "PBE0-D3(BJ) saddle search and vibrations, in the DFT code (14 atoms): 116 s on 4 vCPUs (AMD EPYC)."]}